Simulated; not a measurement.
{"formula": "ZnNiP2O7", "space_group": "P2_1/c", "property": "electric field gradients and quadrupole couplings", "method": {"name": "r²SCAN+U (U = 2.4 eV on Ni)", "program": "our DFT code", "known_error": "In our tests on 74 crystals, none a known magnet or with a U, 83 quadrupole couplings lay typically 10% from the measured ones, but small ones can be far off, and in four salts with nearly degenerate d orbitals Fe's Mössbauer splittings were mostly 1.6 to 3 times too large."}, "notes": ["The gradients are for atoms at rest. Vzz is the tensor's principal value of largest size. A coupling is the size of eQVzz/h, for the isotope's tabulated quadrupole moment Q (Stone, IAEA, INDC(NDS)-0833, 2021). A site's number counts its element's sites in the structure's order.", "The gradient at Ni is less sure than the known error says. In our repeats of gradients over 0.3 × 10²¹ V/m² that passed our other checks, our DFT code's and VASP's sizes differed by over a quarter at 17 of 48 sites of Ni and 12 of 44 of Ir, against 4% of all others.", "The gradients are those of the magnetic state, whose order, uneven filling of the orbitals or slight distortion can give a site a gradient or an asymmetry that the structure's symmetry forbids. Where it makes a site's atoms differ, the largest is given. An NQR line leaves out the hyperfine field of that order, which would split it.", "The remaining notes are on the crystal's structure and ground state.", "In our tests on oxides of divalent Mn or Ni, the gap in r²SCAN with a U was mostly too narrow, by up to 1.8 eV.", "r²SCAN+U can choose the wrong magnetic order, or give one to a crystal that really has none."], "caution": "Some of these results are doubtful; see the notes after them.", "values": {"sites": {"Zn": {"Vzz_1e21_V_per_m2": 7.07, "asymmetry": 0.08, "Vzz_axis": "at 86° to its shortest bond (to O)", "isotope": "67Zn", "quadrupole_coupling_size_MHz": 20.9, "highest_NQR_line_MHz": 6.25}, "Ni": {"Vzz_1e21_V_per_m2": -2.37, "asymmetry": 0.28, "isotope": "61Ni", "quadrupole_coupling_size_MHz": 9.3, "highest_NQR_line_MHz": 4.71}, "P1": {"Vzz_1e21_V_per_m2": 4.93, "asymmetry": 0.08}, "P2": {"Vzz_1e21_V_per_m2": 6.0, "asymmetry": 0.26}, "O1": {"Vzz_1e21_V_per_m2": 9.72, "asymmetry": 0.61, "isotope": "17O", "quadrupole_coupling_size_MHz": 6.02, "highest_NQR_line_MHz": 1.7}, "O2": {"Vzz_1e21_V_per_m2": 9.23, "asymmetry": 0.82, "isotope": "17O", "quadrupole_coupling_size_MHz": 5.72, "highest_NQR_line_MHz": 1.56}, "O3": {"Vzz_1e21_V_per_m2": 9.47, "asymmetry": 0.62, "isotope": "17O", "quadrupole_coupling_size_MHz": 5.86, "highest_NQR_line_MHz": 1.65}, "O4": {"Vzz_1e21_V_per_m2": 14.1, "asymmetry": 0.31, "isotope": "17O", "quadrupole_coupling_size_MHz": 8.73, "highest_NQR_line_MHz": 2.57}, "O5": {"Vzz_1e21_V_per_m2": 9.58, "asymmetry": 0.69, "isotope": "17O", "quadrupole_coupling_size_MHz": 5.93, "highest_NQR_line_MHz": 1.65}, "O6": {"Vzz_1e21_V_per_m2": 10.7, "asymmetry": 0.29, "isotope": "17O", "quadrupole_coupling_size_MHz": 6.61, "highest_NQR_line_MHz": 1.95}, "O7": {"Vzz_1e21_V_per_m2": 9.2, "asymmetry": 0.93, "isotope": "17O", "quadrupole_coupling_size_MHz": 5.69, "highest_NQR_line_MHz": 1.52}}}, "structure": {"cell": {"a": 6.955, "b": 8.29, "c": 9.008, "beta": 113.64}, "sites": [["Zn", "4e", 0.1956, 0.0559, 0.3187], ["Ni", "4e", 0.2709, 0.075, 0.8911], ["P", "4e", 0.0291, 0.726, 0.9676], ["P", "4e", 0.4403, 0.7297, 0.2589], ["O", "4e", 0.0225, 0.0905, 0.6573], ["O", "4e", 0.0552, 0.6106, 0.4], ["O", "4e", 0.1276, 0.2347, 0.4525], ["O", "4e", 0.2466, 0.6689, 0.1009], ["O", "4e", 0.3812, 0.2392, 0.2989], ["O", "4e", 0.3894, 0.613, 0.8164], ["O", "4e", 0.4786, 0.5921, 0.3802]], "relaxed_in": "r²SCAN+U (U = 2.4 eV on Ni)", "starting_structure": "a calculated one from the Materials Project"}, "ground_state": {"method": "r²SCAN+U", "program": "our DFT code", "energy_above_hull_meV_per_atom": 0, "magnetic_order": "antiferromagnetic"}, "notes_on_the_results": {"notes": ["Among the atoms of Zn, Vzz lies along 2 different directions.", "Where the asymmetry is near 1, Vzz's sign and axis say little."]}, "run_times": {"this_property": ["Our DFT code, r²SCAN+U single point with electric field gradients (88 atoms, 48 k-points, spin-polarised): 2.5 min on 16 vCPUs (AMD EPYC)."]}}